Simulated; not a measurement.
{"formula": "ThCoSb", "space_group": "F-43m", "property": "elastic stiffness", "method": {"name": "r²SCAN, from the stresses under strains of about 1% with the atoms relaxed, at 0 K", "program": "dft", "known_error": "In our tests of r²SCAN on semiconductors and insulators without moments, the bulk modulus was typically 6% from the measured one (167 crystals), and the shear modulus 4%, mostly too high (57)."}, "notes": ["The constants are the independent ones, in Voigt's notation.", "The first three moduli are a polycrystal's, as Hill's means of Reuss's and Voigt's bounds, and they give the sound speeds and the Debye temperature. The hydrostatic bulk modulus is a single crystal's, in the limit of zero pressure. The minimum conductivity is Cahill's estimate of what vibrations alone would carry in the same solid fully disordered, at high temperature, and isn't the crystal's.", "An elastically stable crystal can still have unstable vibrations.", "The values leave out spin–orbit coupling.", "The remaining notes are on the crystal's structure and ground state.", "r²SCAN puts the magnetic metals Cr, Fe and Co too low in energy beside many of their compounds, so one that has been made can seem unstable, most of all where that element is among its competing phases."], "caution": "Some of these results are doubtful; see the notes after them.", "values": {"bulk_modulus_GPa": 117, "shear_modulus_GPa": 51.2, "young_modulus_GPa": 134, "poisson_ratio": 0.31, "elastically_stable": true, "elastic_constants_GPa": {"C11": 256, "C12": 47.2, "C44": 30.4}, "density_g_per_cm3": 9.98, "hydrostatic_bulk_modulus_GPa": 117, "bulk_modulus_bounds_GPa": [117, 117], "shear_modulus_bounds_GPa": [42.4, 60.0], "universal_anisotropy_index": 2.1, "bulk_over_shear_modulus": 2.28, "young_moduli_along_x_y_z_GPa": [241, 241, 241], "linear_compressibilities_along_x_y_z_per_TPa": [2.85, 2.85, 2.85], "longitudinal_sound_speed_km_per_s": 4.31, "transverse_sound_speed_km_per_s": 2.26, "mean_sound_speed_km_per_s": 2.53, "debye_temperature_K": 266, "minimum_lattice_thermal_conductivity_W_per_m_K": 0.61}, "structure": {"cell": {"a": 6.5}, "sites": [["Th", "4a", 0, 0, 0], ["Co", "4c", 0.25, 0.25, 0.25], ["Sb", "4b", 0.5, 0.5, 0.5]], "relaxed_in": "r²SCAN", "starting_structure": "a calculated one from the Alexandria database"}, "ground_state": {"method": "r²SCAN", "program": "dft", "energy_above_hull_meV_per_atom": 46, "magnetic_order": "none"}, "notes_on_the_results": {"notes": ["The crystal is so anisotropic that its polycrystal's shear modulus, and what follows from that, is only a rough guide.", "The remaining notes are on the crystal's structure and ground state.", "Without spin–orbit coupling, a narrow gap in r²SCAN of a compound of Sb, Te, Hg or Tl can be too wide as well as too narrow."]}, "run_times": {"this_property": ["r²SCAN relaxation in a fixed cell for the elastic constants, 2 runs (3 atoms, 9×9×9 k-mesh, 4 steps): 33 to 42 s each on 4 vCPUs (Intel Xeon)."]}}